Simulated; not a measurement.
{"formula": "Rb2PuTa2O7", "space_group": "I4/mmm", "property": "Bader charges", "method": {"name": "r²SCAN+U (U = 1 eV on Pu), with Bader's analysis of the density", "program": "our DFT code", "known_error": "In our tests on over 100 crystals, our DFT code's and VASP's mean charges of an element differed by 0.01 e in the median, and by about 0.3 e at most, in perchlorates, where our DFT code's match a calculation with all the electrons."}, "notes": ["Sites are numbered by element in the order of the structure's list, and are given only where an element's atoms differ by 0.05 e or more.", "A Bader charge is not an oxidation state: in a salt it's usually smaller, and in an alloy it also counts how the atoms share the space.", "Our own script averages the atoms' charges, and gives any maximum of the density on a bond between two like atoms of a non-metal or metalloid to those atoms.", "Electrons between the atoms, as in an electride, count as an atom's unless the density has a maximum there.", "The values leave out spin–orbit coupling.", "The remaining notes are on the crystal's structure and ground state.", "r²SCAN+U can choose the wrong magnetic order, or give one to a crystal that really has none."], "caution": "The crystal's structure or ground state is in some doubt; see the notes after the results.", "structure": {"cell": {"a": 4.012, "c": 22.449}, "sites": [["Rb", "4e", 0, 0, 0.1925], ["Pu", "2a", 0, 0, 0], ["Ta", "4e", 0, 0, 0.4075], ["O", "2b", 0, 0, 0.5], ["O", "4e", 0, 0, 0.3249], ["O", "8g", 0, 0.5, 0.081]], "relaxed_in": "r²SCAN+U (U = 1 eV on Pu)", "starting_structure": "a calculated one from the Alexandria database"}, "values": {"mean_charges_e": {"Rb": 0.85, "Pu": 1.93, "Ta": 2.87, "O": -1.34}, "charges_of_unlike_sites_e": {"O1": -1.38, "O2": -1.29, "O3": -1.35}, "mean_basin_volumes_Å3": {"Rb": 24.4, "Pu": 18.4, "Ta": 9.3, "O": 13.5}}, "ground_state": {"method": "r²SCAN+U", "program": "our DFT code", "energy_above_hull_meV_per_atom": 19, "magnetic_order": "ferromagnetic"}, "notes_on_the_results": {"notes": ["The remaining notes are on the crystal's structure and ground state.", "The ground state's moments on plutonium are the spins alone, without the orbital moments that spin–orbit coupling brings. The real moments on plutonium, and their order, may be quite different, or they may vanish.", "The crystal comes out as a metal with its U, which suits insulators: a U favours moments, and an order of charges or orbitals that would open a gap can be missed."]}, "run_times": {"this_property": ["Our DFT code, r²SCAN+U single point with Bader charges (12 atoms, 576 k-points, spin-polarised): 53 s on 16 vCPUs (Intel Xeon)."]}}